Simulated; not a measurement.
{"formula": "Mg5MnCl12", "space_group": "C2/m", "property": "Bader charges", "method": {"name": "r²SCAN+U+rVV10 (U = 1.7 eV on Mn), with Bader's analysis of the density", "program": "our DFT code", "known_error": "In our tests on over 100 crystals, our DFT code's and VASP's mean charges of an element differed by 0.01 e in the median, and by about 0.3 e at most, in perchlorates, where our DFT code's match a calculation with all the electrons."}, "notes": ["A Bader charge is not an oxidation state: in a salt it's usually smaller, and in an alloy it also counts how the atoms share the space.", "Our own script averages the atoms' charges, and gives any maximum of the density on a bond between two like atoms of a non-metal or metalloid to those atoms.", "The remaining notes are on the crystal's structure and ground state.", "In our tests on five chlorides and bromides, the gap in r²SCAN with a U was up to 1.5 eV too narrow.", "r²SCAN+U+rVV10 can choose the wrong magnetic order, or give one to a crystal that really has none."], "caution": "The crystal's structure or ground state is in some doubt; see the notes after the results.", "structure": {"cell": {"a": 6.294, "b": 10.902, "c": 11.847, "beta": 100.19}, "sites": [["Mg", "2a", 0, 0, 0], ["Mg", "4g", 0, 0.3334, 0], ["Mg", "4h", 0, 0.1667, 0.5], ["Mn", "2d", 0, 0.5, 0.5], ["Cl", "4i", 0.2012, 0, 0.6184], ["Cl", "4i", 0.3724, 0, 0.1171], ["Cl", "8j", 0.1278, 0.1666, 0.8831], ["Cl", "8j", 0.2085, 0.3309, 0.6184]], "relaxed_in": "r²SCAN+U+rVV10 (U = 1.7 eV on Mn)", "starting_structure": "a calculated one from the Alexandria database"}, "values": {"mean_charges_e": {"Mg": 1.74, "Mn": 1.45, "Cl": -0.84}, "mean_basin_volumes_Å3": {"Mg": 5.4, "Mn": 11.1, "Cl": 30.1}}, "ground_state": {"method": "r²SCAN+U+rVV10", "program": "our DFT code", "energy_above_hull_meV_per_atom": 1, "magnetic_order": "ferromagnetic", "kind_of_order_is_decided_in_this_method": false}, "notes_on_the_results": {"notes": ["The remaining notes are on the crystal's structure and ground state.", "The magnetic order is undecided, since the lowest states are too close to rank with confidence."]}, "run_times": {"this_property": ["Our DFT code, r²SCAN+U+rVV10 single point with Bader charges (18 atoms, 96 k-points, spin-polarised): 72 s on 16 vCPUs (Intel Xeon)."]}}